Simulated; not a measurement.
{"formula": "Hg3HfO2F6", "space_group": "R-3m", "property": "refractive index and optical absorption", "method": {"name": "r²SCAN+rVV10 by independent particles, moved to HSE06's gap, without excitons, local fields, phonons or spin–orbit coupling", "program": "dft", "known_error": "In our tests on 54 crystals with direct gaps over 1.2 eV, it missed the refractive index measured below the gap by 3% on average, while Abbe numbers were about a quarter too high, and absorption near the edge was often only half the measured."}, "notes": ["The onsets share the error of HSE06's gap. In our tests on 150 semiconductors to which it gave 1 to 4 eV, HSE06 missed the measured gap by 0.3 eV on average, and was up to about 1 eV too narrow in ionic ones.", "The remaining notes are on the crystal's structure and ground state.", "The gap of a halide in r²SCAN+rVV10 is typically 25 to 35% too narrow, by our tests."], "caution": "Some of these results are doubtful; see the notes after them.", "structure": {"cell": {"a": 7.277, "c": 11.59}, "sites": [["Hg", "9d", 0.5, 0, 0.5], ["Hf", "3b", 0, 0, 0.5], ["O", "6c", 0, 0, 0.1777], ["F", "18h", 0.1288, 0.8712, 0.6001]], "relaxed_in": "r²SCAN+rVV10", "starting_structure": "a calculated one, made by putting other elements into a structure from the Materials Project or the Crystallography Open Database and relaxing it with the learned potential PET-OMat"}, "values": {"refractive_index_at_long_wavelengths": 1.84, "electronic_permittivity": 3.37, "refractive_index_at_589_nm": 1.88, "refractive_index_at_589_nm_by_polarisation": {"across c": 1.95, "along c": 1.72}, "birefringence_at_long_wavelengths": 0.21, "birefringence_at_589_nm": 0.234, "abbe_number": null, "onset_of_direct_absorption_at_1_per_μm_eV": 3.72, "onset_above_band_gap_eV": 1.27, "onset_of_direct_absorption_at_10_per_μm_eV": 4.89, "direct_absorption_at_589_nm_per_μm": 0, "efficiency_of_an_ideal_solar_cell_0.5_μm_thick_by_direct_absorption_percent": 1.4}, "ground_state": {"method": "r²SCAN+rVV10", "program": "dft", "energy_above_hull_meV_per_atom": 16, "magnetic_order": "none"}, "notes_on_the_results": {"notes": ["Every transition is moved up by 1.30 eV, which makes the least direct gap 2.45 eV, as in HSE06. That is also its band gap.", "The transition across r²SCAN+rVV10's least direct gap, at Γ, is forbidden or nearly so: its Kane energy 2|p|²/m is under 0.01 eV. The first transition at that point whose mean Kane energy is 1 eV or more lies 2.30 eV higher.", "Direct absorption that is under 1 per μm, but can still matter in a thick piece, begins at the least direct gap of 2.45 eV.", "Some polarisation reaches 1 per μm at 3.61 eV, and at 4.18 eV all of them do, a spread of 0.57 eV. By axis, it is first reached at 4.18 eV across c and 3.61 eV along c.", "Up to 9 eV, the mean ε₂, smoothed by 0.1 eV, has peaks of 3.3 at 6.4 eV and 1.4 at 8.1 eV.", "The mean index rises by 0.0317 from 656 to 486 nm, for an Abbe number of 27.6, which doesn't count, since the crystal absorbs at or near those wavelengths.", "Sunlight (AM1.5G) offers 6.9 mA/cm² above the band gap of 2.45 eV, of which a film 500 nm thick on a mirror, with no reflection at its front, absorbs 0.7. With only the radiative loss of a perfect absorber with that gap, a film's efficiency would be 1.4%. That is as uncertain as the absorption near the edge.", "The shift exceeds the gap that it corrects, so the strength of the absorption near the edge is uncertain. Local fields would lower the index and the absorption most for light polarised perpendicular to its layers. In our tests on four layered semiconductors, that index less the one within the layers was 0.2 to 0.6 too high, so a large birefringence may be half the real one, and a small one many times too small or of the wrong sign. If p, d or f levels of Hg form a band edge, spin–orbit coupling mixes them, which can brighten a weak or forbidden transition, though not one that parity forbids, and can shrink the spread between polarisations.", "The remaining notes are on the crystal's structure and ground state.", "The crystal lies 16 meV per atom above another structure of this formula, one built by analogy with a form of Hg₃TiO₂F₆, in space group P-3m1."]}, "run_times": {"this_property": ["HSE06 single point with band energies (12 atoms, 108 k-points, bands at 3 k-points): 33 s on 16 vCPUs (AMD EPYC).", "r²SCAN+rVV10 single point with independent-particle optics (12 atoms, 108 k-points, 113 bands, k·p interpolation between the k-points): 49 s on 4 vCPUs (AMD EPYC).", "r²SCAN+rVV10 single point with independent-particle optics (12 atoms, 108 k-points, 1 k-point for the optics, 22 empty bands): 18 s on 4 vCPUs (AMD EPYC).", "Together these used 13 vCPU-minutes."]}}